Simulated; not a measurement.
{"formula": "Na2BaVSe4", "space_group": "I-42m", "property": "magnetic ground state among collinear orders", "method": {"name": "r²SCAN+rVV10", "program": "dft", "known_error": "On metals of V to Ni other than oxides and halides in our tests, it told rightly whether a magnet has a net moment or is an antiferromagnet in 82 of 96, made strong magnets' net moments 14% too large on average, and gave moments to 13 of 22 that have no magnetic order. Its competing phases and elements may have used any of our builds. Put on one zero, their energies agreed within 0.13 meV per atom in nine of ten, but about one magnetic run in fifty ended in another state."}, "notes": ["The moments are spins alone, and a site's is that within a sphere whose radius is about 0.4 of its atom's shortest bond.", "The polarisation is averaged over about 0.1 eV.", "Without a U, r²SCAN+rVV10 can turn an insulating sulfide or selenide with moments into a metal, as r²SCAN did GaV₄S₈ in our tests, though most such metals had no gap in HSE06 either.", "r²SCAN+rVV10 can give a metal moments that are too large, or that the real one lacks, and can choose the wrong order."], "caution": "Some of these results are doubtful; see the notes after them.", "structure": {"cell": {"a": 7.429, "c": 8.095}, "sites": [["Na", "4d", 0, 0.5, 0.25], ["Ba", "2a", 0, 0, 0], ["V", "2b", 0, 0, 0.5], ["Se", "8i", 0.1882, 0.1882, 0.344]], "relaxed_in": "r²SCAN+rVV10", "starting_structure": "a calculated one from the Alexandria database"}, "values": {"magnetic_order": "ferromagnetic", "kind_of_order_is_decided_in_this_method": false, "net_moment_μB_per_formula_unit": 1.0, "magnetisation_T": 0.052, "site_moments_μB": {"V": 0.99, "Se": -0.03}, "spin_polarisation_at_fermi_level_percent": 100, "whole_band_gap_of_the_insulating_spin_eV": 1.88, "list_of_orders": [{"order": "parallel spins", "energy_meV_per_magnetic_atom": 0}, {"order": "spins opposed in all of the V–V pairs at 6.63 Å and none at 7.43 Å", "energy_meV_per_magnetic_atom": 1.2}, {"order": "spins opposed in half of the V–V pairs at 6.63 Å and half at 7.43 Å", "energy_meV_per_magnetic_atom": 2.6}, {"order": "spins opposed in half of the V–V pairs at 6.63 Å and all at 7.43 Å", "energy_meV_per_magnetic_atom": 3.3}]}, "ground_state": {"method": "r²SCAN+rVV10", "program": "dft", "energy_above_hull_meV_per_atom": 62}, "notes_on_the_results": {"notes": ["By their coarse meshes of k-points, the list's energies can be several meV off.", "The magnetic order is undecided, since the lowest states are too close to rank with confidence. One of them has opposed spins and no net moment, and the values are for another.", "This is the lowest state found from five collinear starts. The list's distances and energies, per V, are from rougher runs with fewer k-points, on the structure relaxed from parallel spins. With the full k-points, and relaxed only where that promised a gain, the best other state lies 0.8 meV per V higher. The gap depends on the order: in r²SCAN+rVV10 and on the same k-points, another state, with opposed spins and no net moment, has a gap of 0.27 eV. The list leaves out the state without moments, which lies at +406.", "The V ions lie on a symmetry axis and, by a rough count from the net moment, may have their d level partly filled, and no run started from a Jahn–Teller distortion that alternates from ion to ion. So r²SCAN+rVV10 could have missed a gap that needs such a distortion, or an order of the orbitals or charges.", "It is a half-metal, with its gap in the minority spin."]}}